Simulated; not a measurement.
{"title": "A matched pair for the selective deposition of Mo: MoCl₅, with EtOH as the inhibitor, on Mo(110) and on Ta₂O₅", "precursor": "MoCl₅ [molybdenum pentachloride]", "inhibitor": "EtOH [ethanol]", "co-reactant": "H₂ [hydrogen]", "series": ["Selective deposition: MoCl₅ [molybdenum pentachloride], after each inhibitor, on two surfaces. The first is bare Mo(110), and the second is amorphous Ta₂O₅ with 4.7 OH per nm²", "Selective deposition: MoCl₅ [molybdenum pentachloride], after EtOH [ethanol], on two surfaces. The first is bare Mo(110), and the second is each member in turn"], "method": "Plane-wave PAW DFT, on periodic slabs. Learned potentials quenched any glass and proposed the poses and paths, and r²SCAN+rVV10 refined the lowest, so it gives the structures, bond lengths and charges. The other functionals' energies are single points on those structures, with hybrids only where the slab has a gap. A lower pose or path may exist, and only a few sorts of first reaction were searched. On a layer those were up to three sorts at what is left of the surface, and one attack on the inhibitor.", "known_errors": "Such calculations failed our test of whether they predict a measured selectivity. A kinetic rule, which we fixed beforehand, turned their energies into a call of growth on one surface, on the other, or with no selectivity. It was right for 22 of 50 published cases (44%), where always saying “no selectivity” is right for 25. Of the 25 selective cases it got 6 and had 3 backwards, and it called 9 of the other 25 selective. Where all the functionals agreed it was right for 19 of 38. On 24 further cases it got 11, as does that same guess. This tests the slabs, the energies and that rule together, and says nothing of any one energy's accuracy. The simpler comparisons of rates that are given here weren't tested themselves, and neither they nor the methods' agreement should be read as a forecast of whether or where a film grows. Each surface is one small, ideal patch, which is taken to stay as it is. A rate is that of the most reactive site that was found, however scarce, so a face with few such sites can seem as reactive as one with many. Steps, grain boundaries, dirt, later reactions, the precursor's decomposition in the gas and the growth of nuclei are left out, so a ratio of first steps' rates isn't a film's selectivity. This method's transition states missed our check against measurements: r²SCAN+rVV10 put 18 of 19, mostly of small molecules on silicon and metals, lower against the gas than experiments do, and was off by 0.38 eV on average (76% of their mean size, or 3.7 decades in a rate at 250 °C), and rev-vdW-DF2 by 0.30 eV (59%). A second check judged r²SCAN+rVV10's mean errors by pass marks that we fixed beforehand. Its measurements are mostly of small molecules, and its desorptions mostly of weakly bound ones, near 200 K. The 55 free-energy barriers to desorption from metals were 22% off, mostly too high, which passes, but is no better than guessing one value for all (rev-vdW-DF2 was 30% off, mostly too low, and misses). Without Au and Ag r²SCAN+rVV10's error is 32%, which would miss. The 31 on bare oxides and graphite were 18% off, which passes (rev-vdW-DF2 was 29% off, and misses). The 20 prefactors of desorption were 1.5 decades off, mostly too high, which only just passes, but is no better than guessing one value for all. The 16 free-energy barriers to a first reaction on metals were 26% off, mostly too low, which misses (rev-vdW-DF2 was 26% off, mostly too low, and misses). The 14 free-energy barriers to a layer's decomposition on metals were 51% off, mostly too high, which misses, and is no better than guessing one value for all (rev-vdW-DF2 was 50% off, and misses). The worst was four times too high, in a perfect layer that left its fragments no free site, and 3 more layers gave no value. The 10 chances that a precursor reacts at a collision were 4.2 decades off, too high in 8, which misses, and is no better than guessing one value for all (rev-vdW-DF2 was 4.0 decades off, too high in 8, and misses). About half of those references are our estimates from the dose that saturates a face, whereas the calculation is for its best site. The 12 chances that H₂ or CH₄ reacts at a collision with a metal were 1.6 decades off, too high in 12, which passes (rev-vdW-DF2 was 1.0 decades off, too high in 10, and passes). The 43 full layers' densities were 27% off, which misses. On metals the outcome was right for 42 of 43 molecules that react on heating, and 18 of 27 that leave whole, which misses. Another 5 of its slowest cases hadn't ended. No rate was checked for a precursor of Mo, Ru or Hf, on a native oxide, or for any precursor on a layer. The Ta₂O₅ slab isn't in its lowest form. The values here count from the slab as it was prepared, unless they say otherwise.", "definitions": "Energies are electronic ones, in eV, with no zero-point term. A binding energy, a top and a reaction energy count from the surface and the molecule apart, and are negative where they lie lower. A reaction's top is its highest saddle, or what stands in for one, and its products may lie higher still. Its barrier is that top above the whole molecule's bound state, as it's given. No barrier was searched between that state and the gas or a path's start, so the desorption barrier is taken as the binding's size. A reaction's values are those of the site where its path was followed, and its product may lie lower at another. A table of the fastest reaction's rates takes each method's own fastest at each temperature. But on a layer each reaction's way in from the gas was followed too, and gives the top where it's the harder step. A layer's loss counts from the intact layer, with any co-reactant apart. It's that of one of the better-held molecules, so a weaker one may go sooner, and the last ones later. A method that has no value for it is given r²SCAN+rVV10's in the fates. Those and the uptakes are a freshly dosed layer's, before any co-reactant. A star marks what is bound to the surface, and ·H a molecule or ligand that has taken up a hydrogen.", "rates": {"about": "Rates are by transition-state theory, from each named method's energies on r²SCAN+rVV10's structures, with a value for each temperature. The spread is the range of the methods' logarithms. rev-vdW-DF2 and optB88-vdW are close kin, so their agreement shows little. Gases are ideal, with their translation, rigid rotation, symmetry number and spin. Calculated vibrations are r²SCAN+rVV10's harmonic ones, of the whole molecule and of the surface's light atoms that it engages. A small imaginary one counts as real, and any under 50 cm⁻¹ is raised to that. Vibrations from the clean face are r²SCAN+rVV10's harmonic ones for the same sort of state without the inhibitor, so they leave out any entropy that crowding takes. Estimated vibrations come from a rule of ours, which turns a gas's rigid motions into soft vibrations and is fitted to calculated ones, so their prefactors are only typical ones. On 919 calculated states, most of them outside that fit, it misses the free energy's thermal part by 12% on average (about 13-fold in a rate at 280 °C), and by far more with bulky ligands, so it's shifted to match a like calculated state where there is one. Every site is taken to cover 0.2 nm², to match the calculated one, to ignore its neighbours and to trap each molecule that strikes it while it's empty. Desorption follows from that by detailed balance. “At once” marks a constant over kT/h, about 10¹³ s⁻¹, where this theory fails and no spread is given. A reaction's rate is how fast an unreacted site is converted for good, if that were its only reaction. A product can fall back until its by-product leaves, or until a further step uses it up, which is assumed to take a second. Only the time that a site spends unreacted is counted, so a rate can exceed that step's. A reaction with no barrier, whose product lies below the bound molecule, is taken straight from the gas, with no wait as that molecule, so its rate is an upper limit. A layer's group that leaves as a molecule counts as lost only once it's in the gas. An H atom that splits off an arriving molecule on a metal is assumed not to return. The rate includes the wait for a molecule, so it can't exceed the collisions, and methods that all reach that limit may still differ on the barrier. Tunnelling, other conformers and a weakly bound molecule's free gliding are left out, so the spread isn't the whole error. These are single steps on an ideal face, and not rates of growth.", "celsius": [250, 400, 550], "pressures_Pa": {"precursor": 10, "inhibitor": 100, "co-reactant": 100}}, "surfaces": {"Mo(110)": {"is": "bare Mo(110)", "work_function_eV": {"r²SCAN+rVV10": 4.74}}, "Ta₂O₅": {"is": "amorphous Ta₂O₅ with 4.7 OH per nm²", "note": "This is one patch of 1.3 nm² of one glass, whose sites differ from each other and from other patches'.", "slab's_band_edges_from_the_vacuum_eV": {"r²SCAN+rVV10": {"highest_filled": -6.63, "lowest_empty": -2.87}, "HSE06-D3(BJ)": {"highest_filled": -7.41, "lowest_empty": -2.54}}}}, "precursor_on_the_clean_surfaces": {"Mo(110)": {"doubts": ["Some of these results are doubtful; see the notes after them."], "whole_molecule": {"held_by": "4 bonds between its Mo and the face's Mo and 8 bonds between its Cl and the face's Mo", "shortest_distances_Å": {"its Mo to the face's Mo": 2.58, "its Cl to the face's Mo": 2.41}, "its_most_stretched_bond": "Mo–Cl, by 16%", "bader_charge_of_the_bound_molecule_e": -1.8, "binding_energy_eV": {"r²SCAN+rVV10": -6.78, "rev-vdW-DF2": -6.31, "optB88-vdW": -6.23, "spread": "0.55 eV (8%)"}, "vibrations": "calculated"}, "fastest_reaction_by_r²SCAN+rVV10_at_400_C": {"equation": "MoCl₅ → MoCl₄* + Cl*", "doubts": ["Some of these results are doubtful; see the notes after them."], "sort": "scission of its Mo–Cl bond", "bader_charge_of_the_gas's_atoms_at_its_end_e": -2.19, "reaction_energy_eV": {"r²SCAN+rVV10": -7.56, "rev-vdW-DF2": -6.98, "optB88-vdW": -6.85, "spread": "0.71 eV (9%)"}, "vibrations": "calculated", "notes_on_the_results": {"doubts": ["No barrier was found on the path to its product, so its rate is an upper limit."]}}, "notes_on_the_results": {"doubts": ["The search for poses also met a reacted state (MoCl₅ → MoCl₃* + Cl* + Cl*) at about -7.7 eV in r²SCAN+rVV10, below the bound molecule and every product on the surface that is given. No path to it is given, so the molecule may be held more firmly than these values and rates suggest."]}}}, "inhibitor_on_the_clean_surfaces": {"Mo(110)": {"whole_molecule": {"held_by": "2 bonds between its O and the face's Mo", "shortest_distances_Å": {"its O to the face's Mo": 2.36}, "its_most_stretched_bond": "C–O, by 3%", "bader_charge_of_the_bound_molecule_e": -0.04, "binding_energy_eV": {"r²SCAN+rVV10": -1.08, "rev-vdW-DF2": -0.92, "optB88-vdW": -0.96, "spread": "0.16 eV (15%)"}, "vibrations": "calculated", "desorption": {"log10_prefactor_per_second_at_400_C": 16.4, "log10_rate_constant_per_second": {"r²SCAN+rVV10": [7.1, 9.2, 10.5], "rev-vdW-DF2": [8.7, 10.4, 11.5], "optB88-vdW": [8.4, 10.2, 11.3], "spread": [1.6, 1.2, 1.0]}}}, "fastest_reaction_by_r²SCAN+rVV10_at_400_C": {"equation": "EtOH → OEt* + H*, by O–H scission", "sort": "scission of its O–H bond", "lengths_at_its_top_Å": {"O–H, parting": 1.18}, "bader_charge_of_the_gas's_atoms_at_its_end_e": -1.13, "reaction_energy_eV": {"r²SCAN+rVV10": -2.75, "rev-vdW-DF2": -2.48, "optB88-vdW": -2.53, "spread": "0.27 eV (10%)"}, "vibrations": "calculated", "log10_prefactor_per_second_at_400_C": 13.1}, "other_reactions": [{"equation": "EtOH → C₂H₅O* + H*, by C–H scission", "r²SCAN+rVV10": {"reaction_energy_eV": -1.66}}]}, "Ta₂O₅": {"cell": "1.27 nm², 102 atoms before the gas, 1×1 k-points and 540 eV", "whole_molecule": {"held_by": "1 bond between its O and the face's Ta and 1 hydrogen bond between its H and the face's O", "shortest_distances_Å": {"its O to the face's Ta": 2.3, "its H to the face's O": 2.2}, "bader_charge_of_the_bound_molecule_e": 0.06, "binding_energy_eV": {"r²SCAN+rVV10": -1.2, "rev-vdW-DF2": -1.05, "optB88-vdW": -1.24, "HSE06-D3(BJ)": -1.15, "ωB97M-V": -1.25, "spread": "0.20 eV (17%)"}, "vibrations": "calculated", "desorption": {"log10_prefactor_per_second_at_400_C": 16.8, "log10_rate_constant_per_second": {"r²SCAN+rVV10": [6.7, 9.0, 10.4], "rev-vdW-DF2": [8.1, 10.1, 11.3], "optB88-vdW": [6.4, 8.7, 10.2], "HSE06-D3(BJ)": [7.2, 9.4, 10.7], "ωB97M-V": [6.2, 8.6, 10.1], "spread": [1.9, 1.5, 1.2]}}}, "fastest_reaction_by_r²SCAN+rVV10_at_400_C": {"equation": "OH* + EtOH → OEt* + H₂O", "sort": "condensation of its O–H with the face's O–H group", "lengths_at_its_top_Å": {"O–H, parting": 1.18, "H–O, forming": 1.24, "Ta–O, forming": 2.06}, "desorption_barrier_of_the_by_product_eV": {"r²SCAN+rVV10": 0.76, "rev-vdW-DF2": 0.64, "optB88-vdW": 0.69, "HSE06-D3(BJ)": 0.63, "ωB97M-V": 0.73, "spread": "0.13 eV (17%)"}, "vibrations": "calculated", "log10_prefactor_per_second_at_400_C": 12.6}, "other_reactions": [{"equation": "EtOH → OEt* + H*, by O–H scission", "r²SCAN+rVV10": {"reaction_energy_eV": -1.06}, "notes_on_the_results": {"doubts": ["At 400 °C its product mostly falls back.", "A path with a saddle 0.19 eV lower was passed over, for its poorer product or its other stages."]}}]}}, "inhibitor_layers": {"Mo(110)": {"form": "a layer of C₂H₅O from EtOH, held by O–Mo bonds (EtOH → C₂H₅O* + ½ H₂)", "molecules_in_the_cell": 9, "molecules_per_nm2": 5.9, "height_Å": 4.6, "bonds_to_the_face": {"O–Mo": {"for_each_molecule": 2.9, "mean_Å": 2.21}}, "share_of_the_face_hidden_from_above": 0.95, "widest_opening_from_above_Å": 1.1, "widest_opening_with_one_missing_Å": 2.2, "energy_of_adding_the_first_eV": {"r²SCAN+rVV10": -2.02, "rev-vdW-DF2": -1.87, "optB88-vdW": -1.95, "spread": "0.15 eV (7%)"}, "loss_by_heat": {"equation": "C₂H₅O* → C₂H₅* + O*", "doubts": ["Some of these results are doubtful; see the notes after them."], "reaction_energy_eV": {"r²SCAN+rVV10": -0.83, "rev-vdW-DF2": -0.69, "optB88-vdW": -0.66, "spread": "0.17 eV (20%)"}, "vibrations": "calculated and estimated", "log10_rate_of_crossing_its_top_per_molecule_per_second": {"r²SCAN+rVV10": [4.6, 6.6, 7.9], "rev-vdW-DF2": [5.2, 7.1, 8.3], "optB88-vdW": [5.3, 7.2, 8.3], "spread": [0.7, 0.6, 0.4]}, "notes_on_the_results": {"doubts": ["In C₂H₅O* → C₂H₅* + O* nothing was followed to the gas. Its products were reached by no joined path, and may still lie far above their lowest places. So the molecule may decompose nearly as fast as it crosses that top.", "Its reaction energy is that of a lower form of the product, to which no way was calculated.", "The layer is crowded, in that its weakest molecule gains 1.0 eV less than a lone one in r²SCAN+rVV10. Any one molecule's loss can relieve that, so a fast loss may only thin the layer."]}}}, "Ta₂O₅": {"form": "a layer of C₂H₅O from EtOH, held by O–Ta bonds, in place of some of the face's OH (EtOH + OH* → C₂H₅O* + H₂O)", "molecules_in_the_cell": 6, "molecules_per_nm2": 4.7, "height_Å": 1.7, "bonds_to_the_face": {"O–Ta": {"for_each_molecule": 1.3, "mean_Å": 2.02}}, "share_of_the_face_hidden_from_above": 0.81, "widest_opening_from_above_Å": 2.3, "widest_opening_with_one_missing_Å": 3.1, "energy_of_adding_the_first_eV": {"r²SCAN+rVV10": -0.31, "rev-vdW-DF2": -0.31, "optB88-vdW": -0.37, "ωB97M-V": -0.33}, "loss_by_heat": {"equation": "C₂H₅O* → C₂H₄ + O* + H*", "doubts": ["Some of these results are doubtful; see the notes after them."], "vibrations": "calculated", "log10_rate_per_molecule_per_second": {"r²SCAN+rVV10": [-5.6, -1.5, 1.1], "rev-vdW-DF2": [-4.8, -0.9, 1.6], "optB88-vdW": [-4.9, -1.0, 1.5], "HSE06-D3(BJ)": [-7.4, -2.9, 0.0], "ωB97M-V": [-8.4, -3.7, -0.7], "spread": [3.6, 2.8, 2.3]}, "notes_on_the_results": {"doubts": ["The layer is crowded, in that its weakest molecule gains 0.4 eV less than a lone one in r²SCAN+rVV10. Any one molecule's loss can relieve that, so a fast loss may only thin the layer."]}}, "loss_by_H₂": {"equation": "C₂H₅O* + H₂ → EtOH + H*", "doubts": ["Where a top has no imaginary vibration, its softest one is taken as the reaction's.", "Some of these results are doubtful; see the notes after them."], "vibrations": "calculated", "log10_rate_per_molecule_per_second": {"r²SCAN+rVV10": [-11.0, -7.0, -5.0], "rev-vdW-DF2": [-9.6, -6.4, -4.7], "optB88-vdW": [-11.5, -7.3, -5.1], "HSE06-D3(BJ)": [-9.3, -6.2, -4.6], "ωB97M-V": [-11.2, -7.7, -5.8], "spread": [2.2, 1.5, 1.2]}, "notes_on_the_results": {"doubts": ["A stretch of its way has no located saddle, and a higher one may lie there.", "Its top has no imaginary vibration among the atoms that were moved, so it's very flat, or needs more of the face to move.", "The layer is crowded, in that its weakest molecule gains 0.4 eV less than a lone one in r²SCAN+rVV10. Any one molecule's loss can relieve that, so a fast loss may only thin the layer."]}}}}, "precursor_on_a_full_layer": {"Mo(110)": {"note": "These take the layer as given, though r²SCAN+rVV10 doesn't show it to stay at 250 or 400 or 550 °C.", "cell": "1.54 nm², with 160 atoms in the slab and its layer, 2×2 k-points and a cutoff of 540 eV", "doubts": ["Some of these results are doubtful; see the notes after them."], "not_searched": ["No further reaction was searched, since in the learned potential the precursor reacts freely with the face itself."], "whole_molecule": {"held_by": "the charge that it has traded with the surface, with no bond or hydrogen bond, going by distances", "shortest_distances_Å": {"its Mo to an inhibitor's H": 2.81}, "height_of_its_Mo_above_the_undisturbed_layer's_highest_heavy_atom_Å": 2.4, "bader_charge_of_the_bound_molecule_e": -0.9, "binding_energy_eV": {"r²SCAN+rVV10": -2.65, "rev-vdW-DF2": -2.12, "optB88-vdW": -2.4, "spread": "0.53 eV (20%)"}, "vibrations": "estimated", "desorption": {"log10_prefactor_per_second_at_400_C": 16.8, "log10_rate_constant_per_second": {"r²SCAN+rVV10": [-7.3, -1.9, 1.5], "rev-vdW-DF2": [-2.2, 2.1, 4.8], "optB88-vdW": [-4.9, 0.0, 3.0], "spread": [5.1, 4.0, 3.3]}}}, "fastest_reaction_by_r²SCAN+rVV10_at_400_C": {"equation": "MoCl₅ → MoCl₄* + Cl*", "doubts": ["Some of these results are doubtful; see the notes after them."], "sort": "scission of its Mo–Cl bond", "vibrations": "from the clean face and estimated", "notes_on_the_results": {"doubts": ["No barrier was found on the path to its product, so its rate is an upper limit.", "That nothing hinders its way from the gas is the learned potential's finding alone.", "The search moved inhibitors by up to 1.7 Å across the face, and the energies include that. No barrier to those moves was calculated, so the layer may block more than this shows.", "Other bonds changed too, or an inhibitor was pushed up, and the energies include that."]}}, "notes_on_the_results": {"doubts": ["The bound precursor is partly or wholly an ion, with no bond to the face or the layer. Such ions repel, so this binding holds only for about one to a cell, and doesn't show that they would fill the sites. No hybrid checked that transfer of charge, which semilocal functionals tend to overstate."]}}, "Ta₂O₅": {"note": "These take the layer as given, though r²SCAN+rVV10 doesn't show it to stay at 550 °C.", "cell": "1.27 nm², with 138 atoms in the slab and its layer, 1×1 k-points and a cutoff of 540 eV", "doubts": ["Some of these results are doubtful; see the notes after them."], "not_searched": ["The layer leaves no site for exchange of its Cl with the face's O–H."], "whole_molecule": {"held_by": "no bond or hydrogen bond, going by distances", "shortest_distances_Å": {"its Cl to an inhibitor's H": 2.66}, "height_of_its_Mo_above_the_undisturbed_layer's_highest_heavy_atom_Å": 1.5, "bader_charge_of_the_bound_molecule_e": -0.09, "binding_energy_eV": {"r²SCAN+rVV10": -0.56, "rev-vdW-DF2": -0.47, "optB88-vdW": -0.7, "HSE06-D3(BJ)": -0.66, "spread": "0.23 eV (41%)"}, "vibrations": "estimated", "desorption": {"log10_rate_constant_per_second": {"r²SCAN+rVV10": [12.6, "at once", "at once"], "rev-vdW-DF2": ["at once", "at once", "at once"], "optB88-vdW": [11.2, 12.4, 13.2], "HSE06-D3(BJ)": [11.5, 12.7, "at once"]}}}, "other_reactions": [{"doubts": ["Some of these results are doubtful; see the notes after them."], "notes_on_the_results": {"doubts": ["At 400 °C its product mostly falls back.", "Its saddle wasn't followed down to the reactants and the products."]}}], "notes_on_the_results": {"doubts": ["The whole precursor also has a lower state between the inhibitors. In r²SCAN+rVV10 it lies at -1.27 eV from the gas, and a held structure on that way in at -0.42. The rates don't wait in it, and so may be too high where it's cool."]}}}, "precursor_on_a_layer_with_one_molecule_missing": {"Mo(110)": {"note": "These take the layer as given, though r²SCAN+rVV10 doesn't show it to stay at 250 or 400 or 550 °C.", "cell": "1.54 nm², with 152 atoms in the slab and its layer, 2×2 k-points and a cutoff of 540 eV", "doubts": ["Some of these results are doubtful; see the notes after them."], "whole_molecule": {"held_by": "bonding of its Mo to the face's Mo and bonding of its Cl to the face's Mo", "shortest_distances_Å": {"its Mo to the face's Mo": 2.56}, "height_of_its_Mo_above_the_undisturbed_layer's_highest_heavy_atom_Å": -1.9, "bader_charge_of_the_bound_molecule_e": -2.31, "binding_energy_eV": {"r²SCAN+rVV10": -5.56, "rev-vdW-DF2": -4.86, "optB88-vdW": -4.8, "spread": "0.76 eV (14%)"}, "vibrations": "estimated", "desorption": {"log10_prefactor_per_second_at_400_C": 18.1, "log10_rate_constant_per_second": {"r²SCAN+rVV10": [-34.2, -22.5, -15.1], "rev-vdW-DF2": [-27.4, -17.3, -10.9], "optB88-vdW": [-26.9, -16.9, -10.5], "spread": [7.3, 5.6, 4.6]}}}, "reactions": "No further reaction was searched, since in the learned potential the precursor reacts freely with the face itself. The products of scission of its Mo–Cl bond didn't keep their bonds as DFT relaxed them.", "notes_on_the_results": {"doubts": ["The search met a form of the layer that lies 0.16 eV below the one that it was given, and its energies count from that.", "The search moved inhibitors by up to 2.3 Å across the face, and the energies include that. No barrier to those moves was calculated, so the layer may block more than this shows."]}}, "Ta₂O₅": {"note": "These take the layer as given, though r²SCAN+rVV10 doesn't show it to stay at 550 °C.", "cell": "1.27 nm², with 132 atoms in the slab and its layer, 1×1 k-points and a cutoff of 540 eV", "doubts": ["Some of these results are doubtful; see the notes after them."], "whole_molecule": {"held_by": "bonding of its Mo to an inhibitor's O and hydrogen bonding of its Cl to the face's H", "shortest_distances_Å": {"its Cl to the face's H": 1.91, "its Mo to an inhibitor's O": 2.11}, "height_of_its_Mo_above_the_undisturbed_layer's_highest_heavy_atom_Å": 0.0, "bader_charge_of_the_bound_molecule_e": -0.21, "binding_energy_eV": {"r²SCAN+rVV10": -1.17, "rev-vdW-DF2": -0.95, "optB88-vdW": -1.21, "HSE06-D3(BJ)": -1.27, "spread": "0.32 eV (27%)"}, "vibrations": "estimated", "desorption": {"log10_prefactor_per_second_at_400_C": 16.3, "log10_rate_constant_per_second": {"r²SCAN+rVV10": [5.6, 8.0, 9.5], "rev-vdW-DF2": [7.8, 9.7, 10.9], "optB88-vdW": [5.2, 7.7, 9.3], "HSE06-D3(BJ)": [4.7, 7.3, 8.9], "spread": [3.1, 2.4, 2.0]}}}, "notes_on_the_results": {"doubts": ["The whole precursor also has a lower state between the inhibitors. In r²SCAN+rVV10 it lies at -1.58 eV from the gas, and a held structure on that way in at -0.16. The rates don't wait in it, and so may be too high where it's cool.", "D3's coefficients for Mo switch near these structures, by a step of about 0.10 eV for each such atom, so HSE06-D3(BJ)'s values are less sure."]}}}, "comparison": {"about": "These are calculated steps on ideal slabs, and no forecast of whether or where a film grows, even where the methods agree. A rule that we built on such steps called 22 of 50 published cases of selective deposition rightly (44%), where always saying “no selectivity” gets 25. What follows comes from the same states as the rates above. The precursor's uptake is how often an empty site gains it for at least a second. Where the bound molecule stays that long, every collision is assumed to count, less any that a calculated saddle before that state turns back. Otherwise it's the collisions times the chance of its likeliest reaction that leaves its central atom there. It has a range where a product can fall back or carry that atom off, or where the whole molecule, if it ignored its neighbours, would fill most sites but leaves within a second, as the further step that uses that state up takes a second or no time. Where r²SCAN+rVV10 has a by-product leave within that second, its calculated exit is the further step, and gives no range. By our own criterion the inhibitor stays where a lone molecule takes the layer's form within 100 s at 100 Pa, and then can't return to the gas within a second. A form that loses an H to a metal, or an acidic one to a bare metallic nitride's N or a metal's adsorbed O (whose hop to the metal is assumed), stays instead unless it's over 0.2 eV uphill in free energy, with that H adsorbed or gone as H₂ at 0.1 Pa, and always where we lack the H's energy. The layer is then taken to be complete, unless heat removes one of its molecules, or takes one over the top of a scission on a metal (other than a β hydrogen's), within a second, which may only thin it, and the precursor then has no rate. Nor has it where a form that wouldn't last crosses such a top, or loses one of two fragments other than H, sooner than it returns to the gas. Otherwise, where no form stays the surface is taken to be clean, though a few molecules may still break there, and where only another form does, whose layer wasn't calculated, the precursor has no rate. A layer is full by our own cut-off on what a further molecule gains, and a missing molecule's site is as it was before the inhibitor came. Further bonds, cross-links and reactions of a molecule's leftover ligands are left out, and only a few sorts of loss were searched. A form that has given off a by-product is assumed not to return, though on a hydroxylated oxide it might, by taking a neighbouring OH's proton.", "the_inhibitor's_fate": {"Mo(110)": {"r²SCAN+rVV10": ["thins or decomposes", "thins or decomposes", "thins or decomposes"], "rev-vdW-DF2": ["thins or decomposes", "thins or decomposes", "thins or decomposes"], "optB88-vdW": ["thins or decomposes", "thins or decomposes", "thins or decomposes"]}, "Ta₂O₅": {"r²SCAN+rVV10": ["stays", "stays", "thins or decomposes"], "rev-vdW-DF2": ["stays", "stays", "thins or decomposes"], "optB88-vdW": ["stays", "stays", "thins or decomposes"], "HSE06-D3(BJ)": ["stays", "stays", "stays"], "ωB97M-V": ["stays", "stays", "stays"]}}, "log10_of_the_precursor's_uptake_on_Mo(110)_over_that_on_Ta₂O₅": {"without the inhibitor": {"r²SCAN+rVV10": [0.0, 0.0, 0.0], "rev-vdW-DF2": [0.0, 0.0, 0.0], "optB88-vdW": [0.0, 0.0, 0.0], "spread": [0.0, 0.0, 0.0]}}, "at_400_C": {"the inhibitor": "By r²SCAN+rVV10, on Mo(110) the inhibitor thins or decomposes, and on Ta₂O₅ it stays. On Mo(110) heat breaks up a better-held molecule of the layer in very roughly 10^-7 s (C₂H₅O* → C₂H₅* + O*, -0.8 eV), though its fragments may rejoin. What that leaves can differ from the calculated gap. On Ta₂O₅ heat removes a better-held molecule of the layer in about 10^2 s (C₂H₅O* → C₂H₄ + O* + H*, +1.8 eV), which may only thin it, as it's crowded. What that leaves can differ from the calculated gap.", "without the inhibitor": "By r²SCAN+rVV10, on Mo(110) the precursor binds by 6.8 eV and stays, and is assumed to be taken up at every collision, which is an upper limit, as any barrier on its way in is left out. On Ta₂O₅ the precursor binds by 2.5 eV and stays, and is assumed to be taken up at every collision, which is an upper limit, as any barrier on its way in is left out. Its calculated uptake is within tenfold on the two by all 3 methods. It's over 1 s⁻¹ on both by all 3 methods."}}, "run_times": {"about": "Measured hours of all the calculations that this pair draws on, most of which other records share. A card is a GPU.", "programs": ["dft", "dft", "PET-MAD-S 1.6.0", "simple-dftd3 1.7"], "r²SCAN+rVV10": {"core_hours": 1746.85, "card_hours": 0.12}, "rev-vdW-DF2": {"core_hours": 161.27}, "optB88-vdW": {"core_hours": 175.7}, "HSE06-D3(BJ)": {"core_hours": 227.34, "card_hours": 0.1}, "ωB97M-V": {"core_hours": 309.32, "card_hours": 0.1}, "searches, and other runs": {"core_hours": 669.58, "card_hours": 0.34}}}